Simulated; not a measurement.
{"series": "Core levels after adsorption of N2H4 on the close-packed faces of bare metals", "what_changes": "the metal", "about": "These values are gathered from the members' own records, and the series may have further members that aren't given here. A pair of members is compared in the methods that have both. The methods disagree on it if two put it in opposite orders, each by more than any stated margin, and it's otherwise too close to tell if one is within that margin. Signs are counted likewise. A percentage is null where the mean size is within the margin. Agreement between methods doesn't show that they're right.", "quantities": [{"quantity": "N 1s binding energy from the Fermi level, in eV", "methods_and_checks": ["Plane-wave PAW DFT in VASP 6.6.1, as the difference of total energies with and without a core hole, corrected on a surface for the hole's periodic images. Each functional takes the same structure, which r²SCAN+rVV10 in our DFT code relaxed, mostly from a learned potential's proposal. Each element's binding energies are tied to one measured line, so the functionals' agreement on their size shows little, and it's their changes between members that test them. The runs have a frozen core, and on our test molecules r²SCAN's 2p shifts of Al, Si, P and S were on average 6 to 7% larger than all-electron PySCF's, by up to 0.6 eV, and some metals' were off by as large a share or more. A small shift whose initial- and final-state parts nearly cancel can be off by a larger one. A member with unlike atoms of an element gives the sort that its note names. Unless the quantity names an element, that atom can be of another element from one member to the next, as the one that binds comes first. Outside metals each face has its own zero, its vacuum level, so a change of binding energy between faces includes that of their potentials, and spectra wouldn't show it as it stands. Members can differ in their site and coverage, and their own records have the known errors."], "members": [{"member": "bare Al(111)", "note": "1s of N in N2H4, bonded to 2 H and N, and to Al of the surface; its sort is unchecked against measurements", "r²SCAN": 401.27, "RPBE": 401.16, "PBEsol": 401.19}, {"member": "bare Cu(111)", "note": "1s of N in N2H4, bonded to 2 H and N, and to Cu of the surface", "r²SCAN": 400.97, "RPBE": 400.89, "PBEsol": 400.91}, {"member": "bare Mo(110)", "note": "1s of N in N2H4, bonded to 2 H and N, and to Mo of the surface", "r²SCAN": 401.17, "RPBE": 401.08, "PBEsol": 401.13}, {"member": "bare Ru(0001)", "note": "1s of N in N2H4, bonded to 2 H and N, and to Ru of the surface", "r²SCAN": 401.05, "RPBE": 400.97, "PBEsol": 401.01}, {"member": "bare Rh(111)", "note": "1s of N in N2H4, bonded to 2 H and N, and to Rh of the surface", "r²SCAN": 401.16, "RPBE": 401.08, "PBEsol": 401.1}, {"member": "bare W(110)", "note": "1s of N in N2H4, bonded to 2 H and N, and to W of the surface; its sort is unchecked against measurements", "r²SCAN": 401.26, "RPBE": 401.19, "PBEsol": 401.23}, {"member": "bare Ir(111)", "note": "1s of N in N2H4, bonded to 2 H and N, and to Ir of the surface", "r²SCAN": 401.3, "RPBE": 401.24, "PBEsol": 401.27}], "agreement": {"margin": 0.1, "all methods": {"on_each_member's_sign": {"agree": 7, "disagree": 0}, "on_each_pair's_order": {"agree": 11, "disagree": 0, "too_close_to_tell": 10}}, "RPBE against r²SCAN": {"on_each_member's_sign": {"agree": 7, "disagree": 0}, "on_each_pair's_order": {"agree": 12, "disagree": 0, "too_close_to_tell": 9}, "mean_difference": -0.0814, "mean_absolute_difference_as_percent_of_the_mean_size": 0.0, "mean_absolute_difference_in_changes_between_members_as_percent_of_their_mean_size": 12.4}, "PBEsol against r²SCAN": {"on_each_member's_sign": {"agree": 7, "disagree": 0}, "on_each_pair's_order": {"agree": 11, "disagree": 0, "too_close_to_tell": 10}, "mean_difference": -0.0486, "mean_absolute_difference_as_percent_of_the_mean_size": 0.0, "mean_absolute_difference_in_changes_between_members_as_percent_of_their_mean_size": 15.0}}}, {"quantity": "shift from free N2H4's N bonded to 2 H and N, in eV", "methods_and_checks": ["Plane-wave PAW DFT in VASP 6.6.1, as the difference of total energies with and without a core hole, corrected on a surface for the hole's periodic images. Each functional takes the same structure, which r²SCAN+rVV10 in our DFT code relaxed, mostly from a learned potential's proposal. Each element's binding energies are tied to one measured line, so the functionals' agreement on their size shows little, and it's their changes between members that test them. The runs have a frozen core, and on our test molecules r²SCAN's 2p shifts of Al, Si, P and S were on average 6 to 7% larger than all-electron PySCF's, by up to 0.6 eV, and some metals' were off by as large a share or more. A small shift whose initial- and final-state parts nearly cancel can be off by a larger one. A member with unlike atoms of an element gives the sort that its note names. Unless the quantity names an element, that atom can be of another element from one member to the next, as the one that binds comes first. Outside metals each face has its own zero, its vacuum level, so a change of binding energy between faces includes that of their potentials, and spectra wouldn't show it as it stands. Members can differ in their site and coverage, and their own records have the known errors."], "members": [{"member": "bare Al(111)", "note": "1s of N in N2H4, bonded to 2 H and N, and to Al of the surface; counted from free N2H4's N bonded to 2 H and N; its sort is unchecked against measurements", "r²SCAN": -0.62, "RPBE": -0.8, "PBEsol": -0.71}, {"member": "bare Cu(111)", "note": "1s of N in N2H4, bonded to 2 H and N, and to Cu of the surface; counted from free N2H4's N bonded to 2 H and N", "r²SCAN": -0.14, "RPBE": -0.43, "PBEsol": -0.17}, {"member": "bare Mo(110)", "note": "1s of N in N2H4, bonded to 2 H and N, and to Mo of the surface; counted from free N2H4's N bonded to 2 H and N", "r²SCAN": -0.15, "RPBE": -0.4, "PBEsol": -0.14}, {"member": "bare Ru(0001)", "note": "1s of N in N2H4, bonded to 2 H and N, and to Ru of the surface; counted from free N2H4's N bonded to 2 H and N", "r²SCAN": 0.14, "RPBE": -0.09, "PBEsol": 0.18}, {"member": "bare Rh(111)", "note": "1s of N in N2H4, bonded to 2 H and N, and to Rh of the surface; counted from free N2H4's N bonded to 2 H and N", "r²SCAN": 0.34, "RPBE": 0.12, "PBEsol": 0.39}, {"member": "bare W(110)", "note": "1s of N in N2H4, bonded to 2 H and N, and to W of the surface; counted from free N2H4's N bonded to 2 H and N; its sort is unchecked against measurements", "r²SCAN": 0.22, "RPBE": -0.06, "PBEsol": 0.15}, {"member": "bare Ir(111)", "note": "1s of N in N2H4, bonded to 2 H and N, and to Ir of the surface; counted from free N2H4's N bonded to 2 H and N", "r²SCAN": 0.9, "RPBE": 0.66, "PBEsol": 0.91}], "agreement": {"margin": 0.1, "all methods": {"on_each_member's_sign": {"agree": 5, "disagree": 0, "too_close_to_tell": 2}, "on_each_pair's_order": {"agree": 19, "disagree": 0, "too_close_to_tell": 2}}, "RPBE against r²SCAN": {"on_each_member's_sign": {"agree": 5, "disagree": 0, "too_close_to_tell": 2}, "on_each_pair's_order": {"agree": 19, "disagree": 0, "too_close_to_tell": 2}, "mean_difference": -0.241, "mean_absolute_difference_as_percent_of_the_mean_size": 67.3, "mean_absolute_difference_in_changes_between_members_as_percent_of_their_mean_size": 8.0}, "PBEsol against r²SCAN": {"on_each_member's_sign": {"agree": 7, "disagree": 0}, "on_each_pair's_order": {"agree": 19, "disagree": 0, "too_close_to_tell": 2}, "mean_difference": -0.0114, "mean_absolute_difference_as_percent_of_the_mean_size": 12.0, "mean_absolute_difference_in_changes_between_members_as_percent_of_their_mean_size": 11.5}}}, {"quantity": "shift from the substrate's own line, of a surface atom that the species has changed, in eV", "methods_and_checks": ["Plane-wave PAW DFT in VASP 6.6.1, as the difference of total energies with and without a core hole, corrected on a surface for the hole's periodic images. Each functional takes the same structure, which r²SCAN+rVV10 in our DFT code relaxed, mostly from a learned potential's proposal. Each element's binding energies are tied to one measured line, so the functionals' agreement on their size shows little, and it's their changes between members that test them. The runs have a frozen core, and on our test molecules r²SCAN's 2p shifts of Al, Si, P and S were on average 6 to 7% larger than all-electron PySCF's, by up to 0.6 eV, and some metals' were off by as large a share or more. A small shift whose initial- and final-state parts nearly cancel can be off by a larger one. A member with unlike atoms of an element gives the sort that its note names. Unless the quantity names an element, that atom can be of another element from one member to the next, as the one that binds comes first. Outside metals each face has its own zero, its vacuum level, so a change of binding energy between faces includes that of their potentials, and spectra wouldn't show it as it stands. Members can differ in their site and coverage, and their own records have the known errors."], "members": [{"member": "bare Al(111)", "note": "2p3/2 of surface Al bonded to 7 Al, and to N of the species; its sort is unchecked against measurements", "r²SCAN": 0.39, "RPBE": 0.41, "PBEsol": 0.39}, {"member": "bare Cu(111)", "note": "2p3/2 of surface Cu bonded to 9 Cu, and to N of the species", "r²SCAN": -0.27, "RPBE": -0.27, "PBEsol": -0.26}, {"member": "bare Mo(110)", "note": "3d5/2 of surface Mo bonded to 10 Mo, and to N of the species", "r²SCAN": -0.11, "RPBE": -0.14, "PBEsol": -0.13}, {"member": "bare Ru(0001)", "note": "3d5/2 of surface Ru bonded to 9 Ru, and to N of the species", "r²SCAN": -0.17, "RPBE": -0.17, "PBEsol": -0.14}, {"member": "bare Rh(111)", "note": "3d5/2 of surface Rh bonded to 9 Rh, and to N of the species", "r²SCAN": -0.05, "RPBE": -0.09, "PBEsol": -0.08}, {"member": "bare W(110)", "note": "4f7/2 of surface W bonded to 10 W, and to N of the species; its sort is unchecked against measurements", "r²SCAN": -0.14, "RPBE": -0.13, "PBEsol": -0.12}, {"member": "bare Ir(111)", "note": "4f7/2 of surface Ir bonded to 9 Ir, and to N of the species", "r²SCAN": -0.09, "RPBE": -0.1, "PBEsol": -0.09}], "agreement": {"margin": 0.1, "all methods": {"on_each_member's_sign": {"agree": 5, "disagree": 0, "too_close_to_tell": 2}, "on_each_pair's_order": {"agree": 10, "disagree": 0, "too_close_to_tell": 11}}, "RPBE against r²SCAN": {"on_each_member's_sign": {"agree": 5, "disagree": 0, "too_close_to_tell": 2}, "on_each_pair's_order": {"agree": 10, "disagree": 0, "too_close_to_tell": 11}, "mean_difference": -0.00714, "mean_absolute_difference_as_percent_of_the_mean_size": 9.0, "mean_absolute_difference_in_changes_between_members_as_percent_of_their_mean_size": 11.9}, "PBEsol against r²SCAN": {"on_each_member's_sign": {"agree": 5, "disagree": 0, "too_close_to_tell": 2}, "on_each_pair's_order": {"agree": 10, "disagree": 0, "too_close_to_tell": 11}, "mean_difference": 0.00143, "mean_absolute_difference_as_percent_of_the_mean_size": 9.0, "mean_absolute_difference_in_changes_between_members_as_percent_of_their_mean_size": 11.9}}}]}